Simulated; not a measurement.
{"formula": "CaCu2F6", "space_group": "C2/m", "property": "magnetic ground state among collinear orders", "method": {"name": "r²SCAN", "program": "dft", "known_error": "On insulators without a U in our tests, it told rightly whether a magnet has a net moment or is an antiferromagnet in 124 of 135, missed measured ordered moments by 0.4 μB on average, and gave an order to 9 of 22 that really have none. Its competing phases and elements may have used one too. Put on one zero, their energies agreed within 0.13 meV per atom in nine of ten, but about one magnetic run in fifty ended in another state."}, "notes": ["The moments are spins alone, and a site's is that within a sphere whose radius is about 0.4 of its atom's shortest bond.", "A label such as F1 counts that element's sites, in the structure's order."], "caution": "Some of these results are doubtful; see the notes after them.", "structure": {"cell": {"a": 10.627, "b": 3.816, "c": 7.186, "beta": 123.77}, "sites": [["Ca", "2a", 0, 0, 0], ["Cu", "4i", 0.175, 0, 0.6083], ["F", "4i", -0.0009, 0, 0.6863], ["F", "4i", 0.2949, 0, 0.3909], ["F", "4i", 0.3513, 0, 0.899]], "relaxed_in": "r²SCAN", "starting_structure": "a calculated one from the Alexandria database"}, "values": {"magnetic_order": "antiferromagnetic", "kind_of_order_is_decided_in_this_method": true, "net_moment_μB_per_formula_unit": 0.0, "site_moments_μB": {"Cu": [0.75, -0.75], "F1": [0.05, -0.05], "F3": [0.05, -0.05]}, "list_of_orders": [{"order": "the ground state's order (spins opposed in none of the Cu–Cu pairs at 3.12 Å, half at 3.40 Å, all at 3.83 Å and all at 5.96 Å)", "energy_meV_per_magnetic_atom": -22}, {"order": "spins opposed in none of the Cu–Cu pairs at 3.12 Å, half at 3.40 Å, all at 3.83 Å and none at 5.96 Å", "energy_meV_per_magnetic_atom": -22}, {"order": "spins opposed in all of the Cu–Cu pairs at 3.12 Å, half at 3.40 Å, all at 3.83 Å and all at 5.96 Å", "energy_meV_per_magnetic_atom": -22}, {"order": "spins opposed in all of the Cu–Cu pairs at 3.12 Å, half at 3.40 Å, all at 3.83 Å and none at 5.96 Å", "energy_meV_per_magnetic_atom": -22}, {"order": "parallel spins", "energy_meV_per_magnetic_atom": 0}]}, "ground_state": {"method": "r²SCAN", "program": "dft", "energy_above_hull_meV_per_atom": 48}, "notes_on_the_results": {"notes": ["By their coarse meshes of k-points, the list's energies can be several meV off.", "Spins are parallel out to 3.13 Å, and opposed in half of the Cu–Cu pairs at 3.37 Å and in all at 3.82 Å. The spins form (110) layers 1.2 to 2.3 Å apart, two up and two down. The pairs that F bridges at over 140° are Cu–F–Cu at 3.82 Å (161°), all opposed.", "This is the lowest state found from 13 collinear starts. The list's distances and energies, per Cu, are from rougher runs with fewer k-points, on the structure relaxed from parallel spins. With the two compared states relaxed and with the full k-points, this state lies 28 meV per Cu below parallel spins. The list leaves out further states, from −0.2 up.", "Without a U, the gap in r²SCAN of a compound with moments on an open d shell can be several times too narrow."]}}